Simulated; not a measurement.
{"formula": "RbNaFe2Cl8", "space_group": "C2/m", "property": "effective masses", "method": {"name": "r²SCAN+U+rVV10 without spin–orbit coupling or phonons, as the bare bands' conductivity masses, averaged over each edge's carriers at 300 K", "program": "The DFT code and BoltzTraP2 26.3.1"}, "notes": ["A carrier's mass is the harmonic mean over directions.", "The distance to the next band is the least at one k-point, among the states within 0.1 eV of the edge.", "The masses are averaged over magnetic domains.", "The moments are held in their order, which a real crystal may have lost at 300 K. Another order, even of nearly the same energy, can halve or double a heavy mass.", "Values are capped at 50 mₑ. A heavier mass is only rough, and the interpolation's noise can make it far too light.", "These masses can depend strongly on the U, and with the same U two codes differed by a quarter in one of our tests. Real carriers in such a crystal may hop as small polarons, which are left out.", "The remaining notes are on the crystal's structure and ground state.", "In our tests on five chlorides and bromides, the gap in r²SCAN with a U was up to 1.5 eV too narrow.", "r²SCAN+U+rVV10 can choose the wrong magnetic order, or give one to a crystal that really has none."], "caution": "Some of these results are doubtful; see the notes after them.", "values": {"electron_mass_mₑ": "over 50", "electron_masses_by_direction_mₑ": {"at 14° from the normal to the bc plane": 47, "along b": "over 50", "at 14° from c": "over 50"}, "electron_density_of_states_mass_mₑ": 21, "effective_density_of_conduction_states_at_300_K_per_cm3": 2.4e+21, "distance_to_the_next_conduction_band_of_its_spin_eV": 0.0, "hole_mass_mₑ": 6.2, "hole_masses_by_direction_mₑ": {"along b": 3.8, "at 2° from the normal to the bc plane": 5.6, "at 2° from c": 23}, "hole_density_of_states_mass_mₑ": 5.8, "effective_density_of_valence_states_at_300_K_per_cm3": 3.5e+20, "distance_to_the_next_valence_band_of_its_spin_eV": 0.0}, "structure": {"cell": {"a": 10.225, "b": 7.307, "c": 9.47, "beta": 99.5}, "sites": [["Rb", "2a", 0, 0, 0], ["Na", "2c", 0, 0, 0.5], ["Fe", "4i", 0.4074, 0, 0.7202], ["Cl", "4i", 0.2684, 0, 0.5172], ["Cl", "4i", 0.3194, 0, 0.9176], ["Cl", "8j", 0.0357, 0.2538, 0.7232]], "relaxed_in": "r²SCAN+U+rVV10 (U = 2.5 eV on Fe)", "starting_structure": "a calculated one from the Alexandria database"}, "ground_state": {"method": "r²SCAN+U+rVV10", "program": "dft", "energy_above_hull_meV_per_atom": 22, "magnetic_order": "antiferromagnetic"}, "notes_on_the_results": {"notes": ["Electrons: 47.1 mₑ at 14° from the normal to the bc plane, 77 along b and 86 at 14° from c, with a harmonic mean of 66. Their density-of-states mass, with all bands and valleys, is 21.0 mₑ. At the edge's own wavevector, the next band of its spin lies 0.02 eV higher. Among the states within 0.1 eV of the edge, that vertical distance falls to zero.", "The magnetic cell is twice as large as the crystal's primitive cell. That folds the bands, so the next band can be the same one, brought from another wavevector."], "on_the_method": {"known_error": "We have no test on magnets or on bands as narrow as its electrons' and holes', whose masses depend strongly on the functional and the U, and whose real carriers often hop as small polarons."}}, "run_times": {"this_property": ["r²SCAN+U+rVV10 single point with band energies, 5 runs (24 atoms, 64 k-points, spin-polarised): from 29 s (bands at 14 k-points) to 2.2 min (bands at 320 k-points) on 16 vCPUs (AMD EPYC), summing to 7.8 min.", "BoltzTraP2, band interpolation and Boltzmann transport (24 atoms, 42 bands, 323 irreducible k-points): 10 s on 4 vCPUs (AMD EPYC).", "Together these used 2.1 vCPU-hours."]}}